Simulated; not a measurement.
{"formula": "Rb2LiNp3O12", "space_group": "R-3m", "property": "effective masses", "method": {"name": "r²SCAN without spin–orbit coupling or phonons, as the bare bands' conductivity masses, averaged over each edge's carriers at 300 K", "program": "The DFT code and BoltzTraP2 26.3.1"}, "notes": ["A carrier's mass is the harmonic mean over directions.", "The distance to the next band is the least at one k-point, among the states within 0.1 eV of the edge.", "A density-of-states mass gives the effective density of states at 300 K, and can lie under the conductivity mass where a band isn't parabolic.", "Values are capped at 50 mₑ. A heavier mass is only rough, and the interpolation's noise can make it far too light.", "In reality an actinide's 5f bands are much changed by spin–orbit coupling and by correlation, which are left out, so the figures for any edge that is made of them are only a rough guide.", "Coordinates of k are in the reciprocal axes of the conventional cell.", "The remaining notes are on the crystal's structure and ground state.", "Where empty 5f levels set the gap, that in r²SCAN can be far narrower than a hybrid functional's, and we haven't tested it against measurement.", "With spin–orbit coupling a gap in r²SCAN is usually too narrow, so it needn't be nearer the real one than the gap without."], "caution": "Some of these results are doubtful; see the notes after them.", "structure": {"cell": {"a": 7.872, "c": 17.176}, "sites": [["Rb", "6c", 0, 0, 0.376], ["Li", "3a", 0, 0, 0], ["Np", "9d", 0.5, 0, 0.5], ["O", "18h", 0.1302, 0.8698, 0.1936], ["O", "18h", 0.1279, 0.8721, 0.9341]], "relaxed_in": "r²SCAN", "starting_structure": "a calculated one from the Alexandria database"}, "values": {"electron_mass_mₑ": 40, "electron_masses_by_direction_mₑ": {"in the ab plane": 27, "along c": "over 50"}, "electron_density_of_states_mass_mₑ": 22, "effective_density_of_conduction_states_at_300_K_per_cm3": 2.6e+21, "conduction_bottom_at": "zone-boundary point k = (0, 0, 1.5)", "distance_to_the_next_conduction_band_eV": 0.0, "hole_mass_mₑ": 4.2, "hole_masses_by_direction_mₑ": {"in the ab plane": 4.5, "along c": 3.7}, "hole_density_of_states_mass_mₑ": 4.3, "effective_density_of_valence_states_at_300_K_per_cm3": 2.2e+20, "valence_top_at": "Γ", "distance_to_the_next_valence_band_eV": 0.17}, "ground_state": {"method": "r²SCAN", "program": "dft", "energy_above_hull_meV_per_atom": 53, "magnetic_order": "none"}, "notes_on_the_results": {"notes": ["The conduction band comes within 0.02 eV of its bottom at Γ too.", "Electrons, whose edge lies at the zone-boundary point k = (0, 0, 1.5): 26.7 mₑ in the ab plane and 30000 along c, with a harmonic mean of 40.0. Their band comes within 0.02 eV of that edge at Γ, where the gap counts as direct. Their density-of-states mass, with all bands and valleys, is 22.1 mₑ. At the edge's own wavevector, the next band lies 0.13 eV higher. Among the states within 0.1 eV of the edge, that vertical distance falls to zero.", "The gap of these bands, 1.19 eV, is well under HSE06's with spin–orbit coupling, 2.34, so their edges may be other states than the real ones, or have other shapes.", "A check of the slopes at some points suggests that the interpolation makes the electrons about 9% too light."], "on_the_method": {"known_error": "We have no test on bands as narrow as its electrons' and holes', whose masses depend strongly on the functional, and whose real carriers often hop as small polarons."}}, "run_times": {"this_property": ["r²SCAN single point with band energies, 2 runs (18 atoms, 50 k-points): 29 s (bands at 1 k-point) and 51 s (bands at 31 k-points) on 4 vCPUs (Intel Xeon).", "r²SCAN single point with band energies, 3 runs (18 atoms, 50 k-points): from 11 s (bands at 39 k-points) to 62 s (bands at 320 k-points) on 16 vCPUs (Intel Xeon), summing to 2.1 min.", "BoltzTraP2, band interpolation and Boltzmann transport (18 atoms, 10 bands, 42 irreducible k-points): 7 s on 4 vCPUs (AMD EPYC).", "Together these used 40 vCPU-minutes."]}}